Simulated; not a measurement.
{"formula": "EuFe2(SeO3)4", "space_group": "P2/m", "property": "electric field gradients and quadrupole couplings", "method": {"name": "r²SCAN+U (U = 2.5 eV on Fe)", "program": "dft", "known_error": "In our tests on 74 crystals, none a known magnet or with a U, 83 quadrupole couplings lay typically 10% from the measured ones, but small ones can be far off, and in four salts with nearly degenerate d orbitals Fe's Mössbauer splittings were mostly 1.6 to 3 times too large."}, "notes": ["The gradients are for atoms at rest. Vzz is the tensor's principal value of largest size. A coupling is the size of eQVzz/h, for the isotope's tabulated quadrupole moment Q (Stone, IAEA, INDC(NDS)-0833, 2021). A site's number counts its element's sites in the structure's order.", "Spin–orbit coupling is left out, which can move the gradients at and beside Eu. In our tests it moved some heavy elements' by next to nothing, and Bi's in Bi₂Se₃ by over half.", "The gradients are those of the magnetic state, whose order, uneven filling of the orbitals or slight distortion can give a site a gradient or an asymmetry that the structure's symmetry forbids. Where it makes a site's atoms differ, the largest is given. An NQR line leaves out the hyperfine field of that order, which would split it.", "The remaining notes are on the crystal's structure and ground state.", "r²SCAN puts Eu's filled 4f levels too high, which narrows the gap of a compound of divalent Eu or closes it, and its volume can be 5% too small. It also binds trivalent Eu too weakly, by about 0.6 eV for each Eu atom beyond its usual error, in our test against measurement.", "r²SCAN+U can choose the wrong magnetic order, or give one to a crystal that really has none."], "caution": "Some of these results are doubtful; see the notes after them.", "values": {"sites": {"Eu": {"Vzz_1e21_V_per_m2": null}, "Fe1": {"Vzz_1e21_V_per_m2": 7.17, "asymmetry": 0.94}, "Fe2": {"Vzz_1e21_V_per_m2": 2.04, "asymmetry": 0.68}, "Se1": {"Vzz_1e21_V_per_m2": -36.4, "asymmetry": 0.08}, "Se2": {"Vzz_1e21_V_per_m2": -36.4, "asymmetry": 0.0}, "O1": {"Vzz_1e21_V_per_m2": 13.9, "asymmetry": 0.0, "Vzz_axis": "towards a neighbouring Se", "isotope": "17O", "quadrupole_coupling_size_MHz": 8.6, "highest_NQR_line_MHz": 2.58}, "O2": {"Vzz_1e21_V_per_m2": 14.0, "asymmetry": 0.05, "Vzz_axis": "towards a neighbouring Se", "isotope": "17O", "quadrupole_coupling_size_MHz": 8.69, "highest_NQR_line_MHz": 2.6}, "O3": {"Vzz_1e21_V_per_m2": 13.5, "asymmetry": 0.35, "Vzz_axis": "towards a neighbouring Se", "isotope": "17O", "quadrupole_coupling_size_MHz": 8.33, "highest_NQR_line_MHz": 2.44}, "O4": {"Vzz_1e21_V_per_m2": 13.4, "asymmetry": 0.46, "Vzz_axis": "towards a neighbouring Se", "isotope": "17O", "quadrupole_coupling_size_MHz": 8.31, "highest_NQR_line_MHz": 2.4}}}, "structure": {"cell": {"a": 7.024, "b": 5.415, "c": 7.053, "beta": 91.65}, "sites": [["Eu", "1a", 0, 0, 0], ["Fe", "1c", 0, 0, 0.5], ["Fe", "1e", 0.5, 0.5, 0], ["Se", "2m", 0.4137, 0, 0.778], ["Se", "2n", 0.2003, 0.5, 0.3818], ["O", "2m", 0.2772, 0, 0.5793], ["O", "2n", 0.4028, 0.5, 0.2596], ["O", "4o", 0.0736, 0.255, 0.2881], ["O", "4o", 0.3123, 0.2317, 0.912]], "relaxed_in": "r²SCAN+U (U = 2.5 eV on Fe)", "starting_structure": "a guess, made by putting other elements into another crystal's structure, and relaxing or resizing it with learned potentials"}, "ground_state": {"method": "r²SCAN+U", "program": "dft", "energy_above_hull_meV_per_atom": 19, "magnetic_order": "antiferromagnetic", "kind_of_order_is_decided_in_this_method": false}, "notes_on_the_results": {"notes": ["In 10²¹ V/m², Vzz comes out as −5.89 (asymmetry 0.25) at Eu. That isn't given as a value, since the f shell isn't half full, and this calculation can't be relied on for which of its orbitals are filled.", "By Löwdin's projections, O1's p orbital along the axis of Vzz holds 1.43 electrons, and the two across it 1.81 each on average; O2's p orbital along the axis of Vzz holds 1.43 electrons, and the two across it 1.81 each on average; O3's p orbital along the axis of Vzz holds 1.42 electrons, and the two across it 1.79 each on average. These counts move charge from anions to cations, so they compare only between sites with like neighbours, and to about 0.03 electron. In our tests such counts followed large changes of a gradient, but not always those of about 10%.", "At Fe1, Fe2, Se1 and Se2, a coarser mesh of k-points may change the gradient by up to a quarter, or by 0.04 × 10²¹ V/m² where it is small.", "Where the asymmetry is near 1, Vzz's sign and axis say little.", "The remaining notes are on the crystal's structure and ground state.", "Its Eu has a moment of about 6 μB, which marks it as trivalent, or nearly so. The real trivalent ion has no moment in its ground state, since its orbital moment, which is left out here, cancels its spin. r²SCAN+U also puts its one empty majority-spin 4f level at or just above the Fermi level, which closes any real gap or makes it far too narrow.", "The magnetic order is undecided, since the lowest states are too close to rank with confidence.", "The electrons with a U may settle in several states, and this is the lowest that a search found in this cell.", "The ground state's Fermi level lies less than 0.1 eV above a gap of about 0.5 eV, with 2 electrons between them for every 38 atoms, and less than 0.1 eV below a gap of about 1.0 eV, with 2 holes between them for every 38 atoms.", "The crystal comes out as a metal with its U, which suits insulators: a U favours moments, and an order of charges or orbitals that would open a gap can be missed."]}, "run_times": {"this_property": ["r²SCAN+U single point with electric field gradients, 2 runs (38 atoms, spin-polarised): 9.0 min (96 k-points) and 9.6 min (192 k-points) on 16 vCPUs.", "r²SCAN+U single point, with its SCF unconverged (38 atoms, 168 k-points, spin-polarised): 36 min on 16 vCPUs (Intel Xeon).", "r²SCAN+U single point (38 atoms, 168 k-points, spin-polarised): 26 min on 32 vCPUs (Intel Xeon).", "Together these used 28 vCPU-hours."]}}